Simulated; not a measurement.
{"title": "HBr replacing OH on (*Ge)(*GeH)(*Si)Si(OH), on Si₀.₅Ge₀.₅(100), with OH on each dimer's Si and H on its Ge, on alternate sides of the row, at site 2", "sort": "exchange of an end group", "process": "chemical etching, by neutral molecules or atoms in a vacuum, with no ions, light or solvent", "equation": "(*Ge)(*GeH)(*Si)Si(OH) + HBr(g) → (*Ge)(*GeH)(*Si)SiBr + H₂O(g)", "notation": "A star marks an atom that is bound to the rest of the solid, a dot a dangling bond, and (g) one molecule or atom in the gas.", "surface": "Si₀.₅Ge₀.₅(100), with OH on each dimer's Si and H on its Ge, on alternate sides of the row.", "molecules": ["HBr, hydrogen bromide"], "series": [{"series": "A molecule breaks one of a surface atom's bonds (the proton's relay: none; the surface: Si₀.₅Ge₀.₅(100), with OH on each dimer's Si and H on its Ge, on alternate sides of the row; the site: 2; the bond: to OH; the atom's end groups: (OH); the atom's bonds to the solid: 3)", "what_changes": "the etchant", "here": "HBr"}, {"series": "A molecule breaks one of a surface atom's bonds (the etchant: HBr; the proton's relay: none; the atom's end groups: (OH); the atom's bonds to the solid: 3; the kind of bond: an end group's)", "what_changes": "the surface and its site", "here": "Si₀.₅Ge₀.₅(100), with OH on each dimer's Si and H on its Ge, on alternate sides of the row; site 2; (*Ge)(*GeH)(*Si)Si(OH); bond to OH"}], "method": {"slab": "The slab was cut from the bulk crystal, with 7 atomic layers and an H-capped back. The lowest 2 layers and their H are held. The best arrangements from annealing with the learned potential PET-MAD-S were at most 0.01 eV lower in DFT. For this record DFT relaxed all but the 32 held atoms of the slab's 84 (Ge₂₈Si₂₈H₂₄O₄), in a periodic cell of 11.07 by 11.07 Å at 90° (1.22 nm²) that is 27.5 Å high. The cell's sides and the held atoms' places were set beforehand, with our DFT code, another plane-wave PAW code.", "dft": "Plane-wave PAW DFT in VASP 6.6.1, with a cutoff of 500 eV, a 2×2 mesh of k-points shifted from Γ by 0.5 and 0.5 of a step, Gaussian smearing of 0.01 eV and a dipole correction. Each gas is one molecule in a box, at the same cutoff. The PAW datasets are VASP's Br_GW, Ge_GW, H_GW, O_GW_new and Si, whose projectors are applied in real space on slabs. Structures were converged on r²SCAN+rVV10's own forces, to 0.03 eV/Å unless a doubt says otherwise, by our optimiser, in which a learned potential only chooses the next point. Each energy is then a single point from a fresh start, with its total moment held at a whole number. Where a closed shell on a slab had orbitals that polarise easily, or a narrow gap, a start with opposed moments was tried too, and a triplet if that won, if the gap was narrow or, in r²SCAN+rVV10, if one atom had filled and empty levels close together. A molecule with a small gap was tried at other total moments. Other methods began from r²SCAN+rVV10's moments, and on a slab kept an open shell's total. The lowest state is given, and that search can miss a lower one. The values in HSE06-D3(BJ), rev-vdW-DF2 and RPBE are such single points on r²SCAN+rVV10's structures, and not those methods' own minima or saddles. RPBE has no dispersion term, so can put a state that dispersion binds, as it does a large adsorbed molecule, far too high. Short launches in RPBE start each run, seed its spins, and print the charges of r²SCAN+rVV10's orbitals, which they then hold still. Their energies and forces, of which VASP can warn, aren't used. HSE06's exact exchange is on VASP's coarser grid (PRECFOCK = Fast), which by an estimate puts about 1% of such cases off by 0.02 to 0.05 eV, or over 10% of a small value.", "search": "Paths were searched with the potential PET-MAD (PET-MAD-S 1.6, learned from r²SCAN without spin), with D3(BJ) added. From 1 choice of reacting atoms it relaxed 217 poses with the bonds half made, tried to climb from 27 of them to saddles, and drove the bonds from 16 other starts, and found 19 paths, repeats included. 3 of the lowest paths were then tried in DFT. The record gives one that runs downhill from the gas if there is one, and otherwise the lowest, preferring those without side reactions. Each saddle has a negative curvature in DFT, and was followed down on both sides. A lower path, or another reaction altogether, may exist. Any barrier between the gas and the path's start wasn't searched for in DFT. Beside those counts, a second search from 40 new starts, with another learned potential, offered DFT one further path. The lowest product was also sought by a second search, from new starts.", "clusters": "A value “on a cluster” is the slab's in HSE06-D3(BJ), plus the named method's less HSE06-D3(BJ)'s on H11BrGe2OSi2, which is cut from each structure around the reacting atoms, with H on its 8 cut bonds. A gas is its own cluster. Those runs are PySCF's, all-electron and scalar-relativistic (X2C), with density fitting and no counterpoise correction. The functionals are in x2c-TZVPPall with added diffuse functions, and the VV10 and rVV10 terms are evaluated on densities that were converged without them. CCSD(T) is on restricted Hartree–Fock orbitals in x2c-TZVPPall, with a frozen core, and without the empty natural orbitals that MP2 and HSE06 hardly fill. MP2 adds those orbitals and the step to x2c-QZVPPall with diffuse functions, without extrapolating. Whatever the cluster leaves out, such as most of a molecule's binding by dispersion, stays the hybrid's. As a test of the cut, the change from r²SCAN+rVV10 to HSE06-D3(BJ) in the barrier differs by 0.01 eV between cluster and slab, or 2% of that value. In six steps of deposition, ωB97M-V's values on a cluster lay a mean 0.07 eV (6%) from its values on the whole slab in our DFT code, mostly binding more, and 0.19 eV (25%) for one adsorption.", "zero_point_terms": "They are harmonic, from the vibrations of 9 atoms at and around the reacting bonds, with all the others held. DFT's are from central differences of 0.03 Å, which soften the turning of an X–H, so that a free H₂'s or HF's reads up to about 200i cm⁻¹. "}, "known_errors": ["Where 17 saddles from the same search were set against experiments, mostly for small molecules on silicon and metals, r²SCAN+rVV10's energy from the gas was off by 0.38 eV on average (70% of their mean size), and too low in 16. Against seven measured activation energies of eliminations from silanes, halodisilanes and germanes in the gas, r²SCAN+rVV10 with zero-point terms was off by 0.18 eV on average (8%), and missed our mark on the changes between like reactions (0.28 eV off, or about 100% of their mean size). On those molecules ωB97M-V (7%) and CCSD(T) (5%) met our marks. The highest step of one atom's removal didn't predict the measured activation energies of eight whole etches of Si and SiO₂, and missed our mark. Three of those, all by halogens or their atoms, had a stage for which no path to a stable product was found, and the other five were off by 0.8 eV on average (about 80%). These checks, and any counts of repeated searches, are from calculations in our DFT code, another code. The quickest 26 of 28 steps that were searched afresh in both codes had the same sort of outcome, though in one a search found only a part of the path. Their r²SCAN+rVV10 barriers and other energies differed by a mean 0.018 eV (under 2%), and by at most 0.05 eV but for two reaction energies (0.13 and 0.28 eV), whose searches probably found different products. The other 2 weren't compared.", "In a random 44 steps with a whole barrier, a harder search from another seed moved that by a mean 0.04 eV (3%), and lowered no highest saddle by over 0.05 eV, but in two it found only a barrier 0.3 or 0.5 eV (5 or 48%) higher. Of eight with a partial or stray path, it lowered one by 1.05 eV (75% of those barriers' mean). Of 11 with no barrier, it gave a saddle in one. ", "Energies are electronic ones, extrapolated to no smearing, with no zero-point, thermal or entropy terms and no spin–orbit coupling. They hold for this slab and coverage, and the slab's size wasn't varied for this case."], "doubts": ["The alloy is one random arrangement, with each layer half Ge and every dimer Si–Ge, whereas Ge gathers at a real face."], "reacting_bonds": {"mechanism_searched": "The reacting Si atom gains Br, and the O atom from which it parts gains H.", "site_and_mechanism": "directly", "bonds_to_form": ["Si49–Br85", "O73–H86"], "bonds_to_break": ["Br85–H86", "Si49–O73"]}, "outcome": "One saddle was found on the path.", "values": [{"quantity": "barrier", "definition": "The energy of the saddle less that of the path's start.", "eV": {"r²SCAN+rVV10": 0.65, "CCSD(T) on a cluster": 0.77, "HSE06-D3(BJ)": 0.64, "rev-vdW-DF2": 0.57, "RPBE": 0.82, "ωB97M-V on a cluster": 0.66}, "agreement": "The slab's 3 methods with dispersion span 0.08 eV, or 12% of r²SCAN+rVV10's value.", "zero_point_term_to_add_eV": {"r²SCAN+rVV10": 0.09}}, {"quantity": "saddle's energy from the gas", "definition": "The energy of the saddle less that of the reactants apart. It's negative where the saddle lies below the gas's level.", "eV": {"r²SCAN+rVV10": 0.19, "CCSD(T) on a cluster": 0.36, "HSE06-D3(BJ)": 0.15, "rev-vdW-DF2": 0.1, "RPBE": 0.7, "ωB97M-V on a cluster": 0.25}, "agreement": "The slab's 3 methods with dispersion agree on the sign, and span 0.09 eV, or 47% of r²SCAN+rVV10's value. RPBE, without dispersion, has the same sign as r²SCAN+rVV10.", "zero_point_term_to_add_eV": {"r²SCAN+rVV10": 0.14}}, {"quantity": "reverse barrier", "definition": "The energy of the saddle less that of the path's end.", "eV": {"r²SCAN+rVV10": 0.9, "CCSD(T) on a cluster": 1.06, "HSE06-D3(BJ)": 0.96, "rev-vdW-DF2": 0.82, "RPBE": 0.84, "ωB97M-V on a cluster": 0.97}, "agreement": "The slab's 3 methods with dispersion span 0.14 eV, or 16% of r²SCAN+rVV10's value.", "zero_point_term_to_add_eV": {"r²SCAN+rVV10": -0.01}}, {"quantity": "adsorption energy", "definition": "The energy of the path's start less that of the reactants apart. It's negative where the gas binds, before it reacts. Only places near the reacting sites were searched.", "eV": {"r²SCAN+rVV10": -0.47, "CCSD(T) on a cluster": -0.41, "HSE06-D3(BJ)": -0.49, "rev-vdW-DF2": -0.46, "RPBE": -0.12, "ωB97M-V on a cluster": -0.41}, "agreement": "The slab's 3 methods with dispersion agree on the sign, and span 0.03 eV, or 6% of r²SCAN+rVV10's value. RPBE, without dispersion, has the same sign as r²SCAN+rVV10.", "zero_point_term_to_add_eV": {"r²SCAN+rVV10": 0.05}}, {"quantity": "reaction energy", "definition": "The energy of the products apart less that of the reactants apart. It's negative where the step releases energy. The surface after was relaxed from this path's end, and may not be in its lowest form.", "eV": {"r²SCAN+rVV10": -0.3, "CCSD(T) on a cluster": -0.35, "HSE06-D3(BJ)": -0.45, "rev-vdW-DF2": -0.35, "RPBE": -0.29, "ωB97M-V on a cluster": -0.35}, "agreement": "The slab's 3 methods with dispersion agree on the sign, and span 0.15 eV, or 50% of r²SCAN+rVV10's value. RPBE, without dispersion, has the same sign as r²SCAN+rVV10.", "zero_point_term_to_add_eV": {"r²SCAN+rVV10": 0.07}}, {"quantity": "reaction energy before anything leaves", "definition": "The energy of the path's end less that of the reactants apart.", "eV": {"r²SCAN+rVV10": -0.71, "CCSD(T) on a cluster": -0.7, "HSE06-D3(BJ)": -0.81, "rev-vdW-DF2": -0.71, "RPBE": -0.15, "ωB97M-V on a cluster": -0.73}, "agreement": "The slab's 3 methods with dispersion agree on the sign, and span 0.10 eV, or 14% of r²SCAN+rVV10's value. RPBE, without dispersion, has the same sign as r²SCAN+rVV10.", "zero_point_term_to_add_eV": {"r²SCAN+rVV10": 0.15}}, {"quantity": "desorption energy of what leaves", "definition": "The energy of the products apart less that of the path's end. It includes the surface's relaxation afterwards, and no barrier to it was searched for.", "eV": {"r²SCAN+rVV10": 0.41, "CCSD(T) on a cluster": 0.35, "HSE06-D3(BJ)": 0.36, "rev-vdW-DF2": 0.36, "RPBE": -0.14, "ωB97M-V on a cluster": 0.38}, "agreement": "The slab's 3 methods with dispersion agree on the sign, and span 0.05 eV, or 12% of r²SCAN+rVV10's value. RPBE, without dispersion, has the opposite sign to r²SCAN+rVV10.", "zero_point_term_to_add_eV": {"r²SCAN+rVV10": -0.08}}], "rate_constants": {"about": "log₁₀ of rates in s⁻¹ over one saddle at one site, by harmonic transition-state theory. Each takes its method's energies, and r²SCAN+rVV10's quantum vibrations of the atoms that the zero-point terms cover, with those under 50 cm⁻¹ raised to that. The spread is that of the methods with dispersion. It isn't the whole error, since tunnelling, other paths, anharmonic motion and the other atoms' entropy are left out. None is given where a barrier is too low for the theory, or from a molecule that the method binds by under 3kT. They haven't been checked against measurements, and aren't rates of growth or etching.", "tables": [{"of": "From the gas over the saddle. It's for a free site and an ideal gas at 1 Torr, and holds while adsorbed molecules mostly desorb again. None is given where they would mostly fill the site.", "rates": [{"celsius": 25, "log10_per_second": {"r²SCAN+rVV10": -3.4, "CCSD(T) on a cluster": -6.4, "HSE06-D3(BJ)": -2.7, "rev-vdW-DF2": -2.0, "RPBE": -12.0, "ωB97M-V on a cluster": -4.4}, "spread_in_decades": 4.4}, {"celsius": 250, "log10_per_second": {"r²SCAN+rVV10": -1.1, "CCSD(T) on a cluster": -2.8, "HSE06-D3(BJ)": -0.7, "rev-vdW-DF2": -0.3, "RPBE": -6.0, "ωB97M-V on a cluster": -1.7}, "spread_in_decades": 2.5}, {"celsius": 600, "log10_per_second": {"r²SCAN+rVV10": 0.2, "CCSD(T) on a cluster": -0.8, "HSE06-D3(BJ)": 0.5, "rev-vdW-DF2": 0.7, "RPBE": -2.7, "ωB97M-V on a cluster": -0.1}, "spread_in_decades": 1.5}]}, {"of": "From the path's start over the saddle. The molecule can desorb instead, so this doesn't rank gases by how readily they react.", "rates": [{"celsius": 25, "log10_per_second": {"r²SCAN+rVV10": -0.4, "CCSD(T) on a cluster": -2.4, "HSE06-D3(BJ)": -0.1, "rev-vdW-DF2": 1.1, "RPBE": null, "ωB97M-V on a cluster": -0.5}, "spread_in_decades": 3.5}, {"celsius": 250, "log10_per_second": {"r²SCAN+rVV10": 5.0, "CCSD(T) on a cluster": 3.9, "HSE06-D3(BJ)": 5.2, "rev-vdW-DF2": 5.8, "RPBE": null, "ωB97M-V on a cluster": 4.9}, "spread_in_decades": 1.9}, {"celsius": 600, "log10_per_second": {"r²SCAN+rVV10": 7.9, "CCSD(T) on a cluster": 7.2, "HSE06-D3(BJ)": 8.0, "rev-vdW-DF2": 8.4, "RPBE": null, "ωB97M-V on a cluster": 7.8}, "spread_in_decades": 1.2}]}, {"of": "Backwards from the path's end over the saddle. The molecule can desorb instead, so this doesn't rank gases by how readily they react.", "rates": [{"celsius": 25, "log10_per_second": {"r²SCAN+rVV10": -2.8, "CCSD(T) on a cluster": -5.6, "HSE06-D3(BJ)": -3.9, "rev-vdW-DF2": -1.5, "RPBE": null, "ωB97M-V on a cluster": -4.1}, "spread_in_decades": 4.1}, {"celsius": 250, "log10_per_second": {"r²SCAN+rVV10": 3.6, "CCSD(T) on a cluster": 2.0, "HSE06-D3(BJ)": 3.0, "rev-vdW-DF2": 4.3, "RPBE": null, "ωB97M-V on a cluster": 2.8}, "spread_in_decades": 2.3}, {"celsius": 600, "log10_per_second": {"r²SCAN+rVV10": 7.0, "CCSD(T) on a cluster": 6.0, "HSE06-D3(BJ)": 6.6, "rev-vdW-DF2": 7.4, "RPBE": null, "ωB97M-V on a cluster": 6.5}, "spread_in_decades": 1.4}]}]}, "notes": ["A separate search over sites and conformers found no product of this equation alone that lies more than 0.05 eV below this path's."], "states": {"about": "All of these are r²SCAN+rVV10's, unless a key names another method. An atom's number is its place in the cell, and a bonded neighbour is any atom within about 1.3 times the sum of the covalent radii, which at a saddle can be a mere contact. Energies count from the surface before the step, with any arriving gas far away. An imaginary wavenumber is from DFT's curvature along a direction that the optimiser's model gave, so its size is roughly a lower limit. Stiff vibrations are the harmonic ones above 1300 cm⁻¹, of the atoms around the reacting bonds alone. A slab's gap and edges are those of the whole thin slab at its k-points, surface states and underside included, so they aren't the material's own. Those points omit Γ, so they can overstate even the slab's gap, and serve only to compare states. Where a molecule has no bound empty level, its LUMO is a state of its box. The dipole is the whole cell's, and is positive where its positive end is on top. Bader's charges are left out where their basins were doubtful, and on a slab with covalent bonds between like atoms, where their signs can mislead. Hirshfeld's are on another scale, and are usually several times smaller. ", "in_order": [{"state": "the surface before the step", "is": "a minimum", "lengths_Å": {"Si49–O73": 1.66}, "stiff_vibrations_per_cm": [2065, 3799], "bonded_neighbours_Å": {"Si49": "O73 1.66, Si42 2.36, Ge41 2.40, Ge52 2.47", "O73": "H74 0.96, Si49 1.66"}, "hirshfeld_charges_e": {"Si49": 0.17, "O73": -0.3}, "gap_eV": {"r²SCAN+rVV10": 1.49, "HSE06-D3(BJ)": 1.89}, "band_edges_from_the_vacuum_eV": {"r²SCAN+rVV10": {"highest_filled": -4.73, "lowest_empty": -3.24}, "HSE06-D3(BJ)": {"highest_filled": -4.99, "lowest_empty": -3.1}}, "dipole_e_Å": 0.22}, {"state": "the arriving gas", "is": "a molecule of HBr", "lengths_Å": {"Br85–H86": 1.42}, "stiff_vibrations_per_cm": [2650], "bonded_neighbours_Å": {"Br85": "H86 1.42", "H86": "Br85 1.42"}, "hirshfeld_charges_e": {"Br85": -0.09, "H86": 0.09}, "homo_lumo_gap_eV": {"r²SCAN+rVV10": 6.77, "HSE06-D3(BJ)": 7.31}}, {"state": "the path's start", "is": "a minimum", "energy_eV": -0.47, "lengths_Å": {"Si49–Br85": 4.26, "O73–H86": 1.68, "Br85–H86": 1.47, "Si49–O73": 1.69}, "stiff_vibrations_per_cm": [2022, 2079, 3773], "bonded_neighbours_Å": {"Si49": "O73 1.69, Si42 2.36, Ge41 2.40, Ge52 2.45", "O73": "H74 0.96, Si49 1.69", "Br85": "H86 1.47", "H86": "Br85 1.47"}, "hirshfeld_charges_e": {"Si49": 0.17, "O73": -0.24, "Br85": -0.08, "H86": 0.06}, "gap_eV": {"r²SCAN+rVV10": 1.49, "HSE06-D3(BJ)": 1.89}, "dipole_e_Å": -0.02}, {"state": "the saddle", "is": "a saddle", "energy_eV": 0.19, "lengths_Å": {"Si49–Br85": 2.76, "O73–H86": 0.99, "Br85–H86": 2.19, "Si49–O73": 1.95}, "angles_deg": {"H86–Br85–Si49": 57, "O73–Si49–Br85": 72, "Br85–H86–O73": 121, "Si49–O73–H86": 106}, "stiff_vibrations_per_cm": [1473, 2097, 3249, 3599], "bonded_neighbours_Å": {"Si49": "O73 1.95, Si42 2.37, Ge41 2.44, Ge52 2.49, Br85 2.76", "O73": "H74 0.97, H86 0.99, Si49 1.95", "Br85": "Si49 2.76", "H86": "O73 0.99"}, "hirshfeld_charges_e": {"Si49": 0.15, "O73": -0.14, "Br85": -0.22, "H86": 0.14}, "gap_eV": {"r²SCAN+rVV10": 1.45, "HSE06-D3(BJ)": 1.86}, "dipole_e_Å": -0.04}, {"state": "the path's end", "is": "a minimum", "energy_eV": -0.71, "lengths_Å": {"Si49–Br85": 2.29, "O73–H86": 0.97, "Br85–H86": 2.44, "Si49–O73": 3.61}, "stiff_vibrations_per_cm": [1605, 2048, 3601, 3734], "bonded_neighbours_Å": {"Si49": "Br85 2.29, Si42 2.36, Ge41 2.40, Ge52 2.45", "O73": "H86 0.97, H74 0.97", "Br85": "Si49 2.29", "H86": "O73 0.97"}, "hirshfeld_charges_e": {"Si49": 0.09, "O73": -0.27, "Br85": -0.08, "H86": 0.1}, "gap_eV": {"r²SCAN+rVV10": 1.49, "HSE06-D3(BJ)": 1.9}, "dipole_e_Å": 0.21}, {"state": "the surface after the step", "is": "a minimum", "lengths_Å": {"Si49–Br85": 2.25}, "stiff_vibrations_per_cm": [2056], "bonded_neighbours_Å": {"Si49": "Br85 2.25, Si42 2.36, Ge41 2.40, Ge52 2.46", "Br85": "Si49 2.25"}, "hirshfeld_charges_e": {"Si49": 0.08, "Br85": -0.1}, "gap_eV": {"r²SCAN+rVV10": 1.51, "HSE06-D3(BJ)": 1.9}, "band_edges_from_the_vacuum_eV": {"r²SCAN+rVV10": {"highest_filled": -4.93, "lowest_empty": -3.43}, "HSE06-D3(BJ)": {"highest_filled": -5.19, "lowest_empty": -3.29}}, "dipole_e_Å": 0.08}, {"state": "the leaving gas", "is": "a molecule of H₂O", "lengths_Å": {"O73–H86": 0.96}, "stiff_vibrations_per_cm": [1630, 3779, 3882], "bonded_neighbours_Å": {"O73": "H74 0.96, H86 0.96", "H86": "O73 0.96"}, "hirshfeld_charges_e": {"O73": -0.31, "H86": 0.15}, "homo_lumo_gap_eV": {"r²SCAN+rVV10": 7.19, "HSE06-D3(BJ)": 7.95}}]}, "structures": {"about": "Positions in Å of the reacting groups and the atoms that hold them, with the vacuum along +z. The minima and saddles are r²SCAN+rVV10's. The slab is periodic in its plane, so two bonded atoms may be printed a cell apart.", "the path's start": "Ge41 4.20 4.08 13.97; Si42 6.99 6.85 13.84; Si49 6.09 5.06 15.10; Ge52 7.79 3.30 15.15; O73 5.81 5.46 16.72; H74 5.18 6.17 16.90; Br85 8.21 5.53 18.77; H86 7.10 5.51 17.81", "the saddle": "Ge41 4.26 4.09 13.97; Si42 7.00 6.87 13.88; Si49 6.11 5.12 15.20; Ge52 7.77 3.26 15.17; O73 4.82 5.92 16.42; H74 4.18 6.55 16.04; Br85 7.39 5.65 17.58; H86 5.35 6.32 17.16", "the path's end": "Ge41 4.21 4.08 13.93; Si42 6.99 6.86 13.91; Si49 6.08 5.02 15.08; Ge52 7.81 3.29 15.12; O73 5.61 8.43 16.15; H74 5.61 9.27 16.64; Br85 5.57 5.35 17.28; H86 5.46 7.73 16.80"}, "run_times": ["search for the step's paths with the learned potential PET-MAD and D3(BJ) (86 atoms): 2,685 s on 16 vCPUs (AMD EPYC).", "starts for a second search with the learned potential PET-MAD and D3(BJ) (86 atoms): 284 s on 8 vCPUs (AMD EPYC).", "searches for saddles and their ends with a learned potential, and not DFT (86 atoms): 91 s on one shared H100.", "single points on a second search's paths with the learned potential PET-MAD and D3(BJ) (86 atoms): 31 s on 4 vCPUs (AMD EPYC).", "search for the lowest product with the learned potential PET-MAD and D3(BJ) (86 atoms): 135 s on 16 vCPUs (AMD EPYC).", "first guesses at the step's saddles with the learned potential PET-MAD and D3(BJ) (86 atoms): 303 s on 16 vCPUs (AMD EPYC).", "relaxations with a learned potential, and not DFT (83 atoms): 17 s on one shared H100.", "checks of the proposed structures with the learned potential PET-MAD and D3(BJ) (86 atoms): 17 s on 8 vCPUs (Intel Xeon).", "single points of a molecule or a capped cluster in HSE06-D3(BJ), ωB97M-V, r²SCAN+rVV10, in a triple-zeta basis, in PySCF, 7 runs (2 to 17 atoms): 10 to 145 s each on 8 vCPUs (AMD EPYC).", "CCSD(T) of a molecule or a capped cluster in a triple-zeta basis, with MP2 in a quadruple-zeta one, in PySCF, 5 runs (14 to 17 atoms): 289 to 794 s each on 16 vCPUs (AMD EPYC, Intel Xeon).", "CCSD(T) of a molecule or a capped cluster in a triple-zeta basis, with MP2 in a quadruple-zeta one, in PySCF, 2 runs (2 to 3 atoms): 6 to 9 s each on 8 vCPUs (AMD EPYC, Intel Xeon)."]}